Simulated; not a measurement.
{"formula": "PdTiO4", "space_group": "Cmmm", "property": "dielectric response", "method": {"name": "r²SCAN perturbation theory, at 0 K", "program": "dft", "known_error": "In our tests against measurements, in r²SCAN, electronic permittivities were typically 5% off (81 crystals)."}, "notes": ["HSE06, or a U, can also open a gap in a crystal that is really a metal, and an insulator's response then doesn't apply to it."], "caution": "Some of these results are doubtful; see the notes after them.", "values": {"static_permittivity": null, "electronic_permittivity": null, "ionic_permittivity": null, "refractive_index": null, "principal_refractive_indices": null, "birefringence": null, "reflectance_below_the_gap": null, "electronic_polarisability_Å3_per_formula_unit": null, "static_permittivity_tensor": null, "electronic_permittivity_tensor": null, "born_charges_e": null, "infrared_active_frequencies_cm-1": null, "permittivity_that_each_adds": null, "other_optical_frequencies_cm-1": null, "highest_polar_longitudinal_frequency_cm-1": null}, "structure": {"cell": {"a": 6.418, "b": 6.478, "c": 3.035}, "sites": [["Pd", "2a", 0, 0, 0], ["Ti", "2c", 0.5, 0, 0.5], ["O", "4g", 0.3089, 0, 0], ["O", "4j", 0, 0.1965, 0.5]], "relaxed_in": "r²SCAN", "starting_structure": "a calculated one from the Open Quantum Materials Database"}, "ground_state": {"method": "r²SCAN", "program": "dft", "energy_above_hull_meV_per_atom": 26, "magnetic_order": "none"}, "notes_on_the_results": {"notes": ["No permittivity is given. In r²SCAN the crystal has no gap, so it screens a steady field completely.", "The crystal has no gap in r²SCAN, and a separate run found one of 1.26 eV in HSE06.", "The remaining notes are on the crystal's structure and ground state.", "The ground state's bands, in r²SCAN, touch or overlap only slightly, and that functional can close a real gap."]}}